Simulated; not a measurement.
{"formula": "Pd2CuAu6", "space_group": "C2/m", "property": "optical response and colour of a metal", "method": {"name": "r²SCAN", "program": "dft", "known_error": "In our tests on 21 metals, its reflectance near 633 nm missed the measured one by 4 percentage points in the median, but by 19 to 28 in copper, TiN and AuAl₂, and in an earlier test by 38 in VN."}, "notes": ["The spectrum is that of independent particles, without local fields or spin–orbit coupling. The free electrons' damping isn't calculated, but taken as 0.1 eV. The transitions between bands are smeared by 0.1 eV, and their lifetimes, which would smooth peaks and dips, are left out.", "A reflectance is a flat surface's at normal incidence, and the colour is that of its mirror reflection in daylight. They and ε are means over polarisations. The film is free-standing and has that mean ε, and the sunlight is AM1.5G. The sphere is far smaller than the wavelength, and a value for a range is a mean over photon energy.", "r²SCAN puts the filled d bands of Au too high, so any transitions from them begin too low, in a true metal by some tenths of an eV.", "The lowest plasmon is taken as the first energy at which ε₁ rises through zero with an ε₂ under 2, or under 5 if that zero is sharp."], "values": {"unscreened_plasma_energy_of_free_electrons_eV": 6.57, "least_unscreened_plasma_energy_over_polarisations_eV": 6.27, "polarisation_of_plasmon_and_onset": "in the direction in which the crystal conducts best", "lowest_plasmon_eV": null, "interband_onset_eV": null, "reflectance_percent": {"450 nm": 54, "550 nm": 62, "633 nm": 67, "650 nm": 67}, "permittivity_at_633_nm": {"ε1": -11, "ε2": 14}, "interband_ε2": {"0.5 eV": 58, "0.75 eV": 31, "1 eV": 21, "1.25 eV": 20, "1.5 eV": 17, "2 eV": 13, "3 eV": 8.8, "5 eV": 5.0}, "plasmonic_quality_−ε1/ε2_at_633_nm": 0.76, "colour_CIELAB": {"L*": 83, "a*": 1, "b*": 7, "C*": 7}, "sunlight_absorbed_by_an_opaque_piece_percent": 29, "daylight_through_a_10_nm_film_percent": 32, "width_of_hyperbolic_range_eV": 0.0, "absorption_of_a_small_sphere_in_water_um2_per_um3": {"400 to 700 nm": 23, "700 to 1350 nm": 4.2}, "mean_interband_ε2_from_800_to_2500_nm": 26}, "structure": {"cell": {"a": 7.483, "b": 4.802, "c": 8.358, "beta": 99.3}, "sites": [["Pd", "4i", 0.3324, 0, 0.5586], ["Cu", "2a", 0, 0, 0], ["Au", "4i", -0.0002, 0, 0.3316], ["Au", "4i", 0.3304, 0, 0.2271], ["Au", "4i", 0.333, 0, 0.8956]], "relaxed_in": "r²SCAN", "starting_structure": "a calculated one from the Alexandria database"}, "ground_state": {"method": "r²SCAN", "program": "dft", "energy_above_hull_meV_per_atom": 51, "magnetic_order": "none"}, "notes_on_the_results": {"notes": ["The free electrons' plasma energy is 6.57 eV (7.0 at 20° from c, 6.4 along b and 6.3 at 10° from a). The plasmon is given for light polarised in the direction in which the crystal conducts best. That polarisation's ε₁ first rises through zero at 5.57 eV, but with an ε₂ of 4.5 that is too damped to count as a plasmon. With such a loss a zero counts only if its width is under a fifth of its energy, and this one's width is more than that energy. That polarisation has no plasmon up to 24 eV.", "For light polarised in the direction in which the crystal conducts best, the ε₂ of the transitions between bands is already over 1 at 0.3 eV, the lowest energy that is looked at, so no onset is given.", "At 633 nm, depending on the polarisation, the reflectance runs from 64 to 70%, a contrast of 6 points.", "The absorption of a small sphere of it in water has no strong, clear peak between 0.5 and 5 eV, but rises to 77 μm² per μm³ by 5 eV. The sphere's plasmon needs ε₁ near −3.5 and a small ε₂.", "From 5.28 eV to 6.06 eV, ε₁ is negative for one polarisation and positive for another. But to count as hyperbolic it has to be larger in size than ε₂ in both, and no such range is 0.05 eV wide. Within that stretch it comes nearest at 5.59 eV, where ε is −0.37 + 4.7i along b and 0.35 + 4.3i at 25° from a."]}, "run_times": {"this_property": ["r²SCAN single point with independent-particle optics (9 atoms, 432 k-points, 108-point k-mesh for the optics, 142 bands, k·p interpolation between the k-points): 3.8 min on 4 vCPUs (Intel Xeon)."]}}